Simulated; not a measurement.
{"formula": "BaBr2F8", "space_group": "I-4", "property": "piezoelectric response", "method": {"name": "r²SCAN, from the Berry phases and stresses of strained cells, the Born charges and the vibrations at Γ, at 0 K", "program": "dft", "known_error": "In our tests of r²SCAN on three crystals like wurtzite, d₃₃ was 2 to 20% from the measured one, and a soft crystal's coefficients, or those whose electrons' and atoms' parts largely cancel, can be much further off."}, "notes": ["The coefficients are the independent ones of one domain, in Voigt's notation, with x along a and y in the plane of a and b. e is for a held strain, and d for a free crystal. Both change sign in the inverted crystal.", "The remaining notes are on the crystal's structure and ground state.", "The gap of a halide in r²SCAN is typically 25 to 35% too narrow, by our tests."], "caution": "Some of these results are doubtful; see the notes after them.", "values": {"largest_longitudinal_e_C_per_m2": 0.3, "largest_longitudinal_d_pC_per_N": null, "largest_shear_d_pC_per_N": null, "size_of_hydrostatic_d_pC_per_N": 0.0, "largest_longitudinal_g_mV_m_per_N": null, "largest_thickness_coupling_k2_percent": null, "largest_shear_thickness_coupling_k2_percent": null, "largest_clamped_film_e31f_C_per_m2": 0.43, "largest_harvesting_figure_GPa": 2.9, "e_C_per_m2": {"e14": -0.18, "e15": -0.03, "e31": 0.13, "e36": -0.41}, "d_pC_per_N": null, "elastic_constants_GPa": {"C11": 33.4, "C12": 15.3, "C13": 17.0, "C33": 22.4, "C44": 8.0, "C66": 8.0, "C16": -6.6}}, "structure": {"cell": {"a": 9.672, "c": 8.022}, "sites": [["Ba", "2a", 0, 0, 0], ["Ba", "2c", 0, 0.5, 0.25], ["Br", "8g", 0.1576, 0.2233, 0.6348], ["F", "8g", 0.0161, 0.8207, 0.7309], ["F", "8g", 0.0592, 0.775, 0.2519], ["F", "8g", 0.0848, 0.382, 0.5318], ["F", "8g", 0.1601, 0.2456, 0.0435]], "relaxed_in": "r²SCAN", "starting_structure": "a calculated one from the Materials Project"}, "ground_state": {"method": "r²SCAN", "program": "dft", "energy_above_hull_meV_per_atom": 0, "magnetic_order": "none"}, "notes_on_the_results": {"notes": ["Strain coefficients, for a free crystal, as calculated but too unsure to count: d₁₄ = −22.1, d₁₅ = −4.1, d₃₁ = −29.7 and d₃₆ = −100 pC/N.", "The longitudinal e is largest in size along (x, y, z) = (0.55, 0.60, 0.58), at −0.30 C/m². Of that, 0.00 comes from the electrons with the atoms held, and −0.30 from the atoms' shifts.", "The coupling k² of a plate's longitudinal thickness vibration is too unsure to count as a result, since a strain or a vibration is so soft that a small error in its stiffness would change it by more than a quarter. A shear thickness vibration's k² is too unsure to count as a result, since a small error in the forces would change it by more than a quarter.", "In a film that its substrate holds in the plane, the transverse coefficient e₃₁,f, which is the charge on its faces for a stretch in the plane, is up to 0.43 C/m² in size, with the film's normal along c. With that normal, e₃₁,f is −0.43 C/m² for a stretch along (x, y, z) = (0.60, 0.80, 0.00), against +0.43 for one across that. Of the −0.43, −0.06 comes from the electrons with the atoms held, and −0.37 from the atoms' shifts, to which the vibration at 81 cm⁻¹ (46% F and 44% Ba, by kinetic energy) gives −0.22. The harvesting figure e₃₁,f²/ε is up to 2.9 GPa, with the normal along c, where the film's relative permittivity is 7.3.", "The strain coefficients d are too unsure to count one by one, since together they would change by more than a quarter with C₁₁, C₂₂, … C₆₆ each 1 GPa stiffer and the vibrations stiffer by their likely error. Most of that change comes from the vibrations, the lowest of which is at 44 cm⁻¹. So stiffened, the largest longitudinal d would be 15.2 pC/N, a plate's largest voltage coefficient g would be 182 mV m/N and the largest shear coefficient would be 47.8 pC/N. The crystal isn't polar, so an equal pressure on all sides gives no polarisation.", "Those oversensitive figures came out as follows: the longitudinal k² 3.6%, the shear k² 10.9%, the largest longitudinal d 30.7 pC/N, a plate's largest g 329.5 mV m/N and the largest shear coefficient 116.7 pC/N."]}, "run_times": {"this_property": ["r²SCAN DFPT Γ-point phonons, permittivity and Born charges with their ground state (22 atoms, 3×3×3 k-mesh, further k-points of its own for the field's response): 46 s on 16 vCPUs (AMD EPYC).", "r²SCAN single point with Berry-phase polarisation, 3 runs (22 atoms, 4×4×4 k-mesh): 17 to 31 s each on 4 vCPUs (AMD EPYC), summing to 77 s.", "r²SCAN single point with Berry-phase polarisation, 2 runs (22 atoms, 4×4×4 k-mesh): 17 to 18 s each on 16 vCPUs (AMD EPYC).", "Together these used 27 vCPU-minutes."]}}